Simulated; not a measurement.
{"formula": "TmTe3", "space_group": "Cmcm", "property": "relaxed structure and formation energy", "method": {"name": "r²SCAN+rVV10", "program": "our DFT code", "known_error": "On layered crystals in our tests, it missed measured formation enthalpies by 0.08 eV per atom and volumes by 1.9% on average. Its competing phases and elements may have used one too. Put on one zero, their energies agreed within 0.13 meV per atom in nine of ten, but about one magnetic run in fifty ended in another state."}, "notes": ["The values with spin–orbit coupling rest on a further run, with no atom moved. All the others leave it out. In our tests on six compounds, our DFT code and VASP differed by 0.01 eV per atom on average in the coupling's effect on the formation energy. The coupling's change in the states at the Fermi level is from a coarse mesh of k-points, which in our tests left it up to 0.06 per eV per atom off.", "The hull is built from a list of measured and predicted phases of these elements, in the same method. Most of those were relaxed by a learned potential and then loosely by DFT, which in a few left the potential's cell as it was.", "The states at the Fermi level are averaged over about 0.1 eV.", "A label such as Te1 counts that element's sites, in the structure's order.", "Our list of phases has no other structure of this formula, so none was compared.", "Tm is calculated as trivalent, with its 4f electrons held in the core, so their moment and levels are left out. Its PAW file is pslibrary's, regenerated with an added f projector that was set by agreement with VASP.", "Its values with spin–orbit coupling are our DFT code's without it, plus the changes that VASP finds in r²SCAN, since our DFT code can't add it with our PAW files that hold 4f electrons in the core."], "values": {"formation_energy_eV_per_atom": -1.013, "energy_above_hull_meV_per_atom": 3, "band_gap_eV": 0.0, "states_at_fermi_level_per_eV_per_atom": 0.2, "unenhanced_sommerfeld_coefficient_mJ_per_K2_per_mol_of_atoms": 0.46, "density_g_per_cm3": 7.83, "volume_Å3_per_atom": 29.26, "magnetic_order_without_4f_moments": "none", "formation_energy_with_spin_orbit_eV_per_atom": -1.001, "band_gap_with_spin_orbit_eV": 0.0, "states_at_fermi_level_with_spin_orbit_per_eV_per_atom": 0.23, "dimensions_of_bonding": 2, "is_polar": false, "nearest_neighbours_Å": {"Te–Te": 3.03, "Tm–Te": 3.13}, "neighbours": {"Tm": "9 Te at 3.13 to 3.29 Å", "Te1": "5 Tm (1 at 3.13 and 4 at 3.17 Å)", "Te2": "4 Te at 3.03 Å and 2 Tm at 3.26 Å", "Te3": "4 Te at 3.03 Å and 2 Tm at 3.29 Å"}, "lowest_mixture_of_other_formulas": [{"formula": "Tm2Te3", "space_group": "Fddd", "share_of_atoms": 0.625, "formation_energy_eV_per_atom": -1.625, "structure_is_from": "the Materials Project"}, {"formula": "Te", "share_of_atoms": 0.375}], "energy_above_that_mixture_meV_per_atom": 3}, "measured": ["Measured at 300 K: a = 4.272 Å, b = 25.190 Å and c = 4.280 Å (Malliakas and Kanatzidis, Journal of the American Chemical Society, 2006; COD 4110941). The relaxed volume is 1.6% larger. In the measured cell, the relaxed fractional coordinates put every atom within 0.04 Å of its measured place.", "Measured: volume 28.79 Å³/atom (300 K, diffraction)."], "structure": {"cell": {"a": 4.236, "b": 25.43, "c": 4.345}, "sites": [["Tm", "4c", 0, 0.1707, 0.25], ["Te", "4c", 0, 0.2939, 0.25], ["Te", "4c", 0, 0.5735, 0.25], ["Te", "4c", 0, 0.9264, 0.25]], "relaxed_in": "r²SCAN+rVV10", "before_relaxation": {"source": "a measured one from the Crystallography Open Database", "space_group": "Cmcm", "cell": {"a": 4.272, "b": 25.19, "c": 4.28}, "sites": [["Tm", "4c", 0, 0.1704, 0.25], ["Te", "4c", 0, 0.2943, 0.25], ["Te", "4c", 0, 0.5721, 0.25], ["Te", "4c", 0, 0.928, 0.25]]}}, "notes_on_the_results": {"notes": ["DFT reaches this structure both by itself and after a learned potential has taken the relaxation's first steps. No distortion of lower symmetry was looked for, except any that an order of spins or orbitals brings, so the crystal may be unstable against one.", "The strongest bonds, judged by their lengths, form layers, and the shortest contact between those is Te–Te at 4.30 Å.", "The formation energy is relative to hcp Tm (with weak ferromagnetic 5d moments in r²SCAN+rVV10; another order or stacking of that metal may lie slightly lower) and trigonal Te.", "Formation energies here have false steps from one lanthanide to the next. The energy above the hull mostly cancels these steps. These calculations overstate the lanthanides' contraction. In our r²SCAN tests against measured cells, insulators' volumes were typically 2% too large with Pr or Nd and 1 to 2% too small with Dy to Tm, against 0.5% too large with Y, La or Lu.", "No lower state came from starting with parallel spins."]}, "run_times": {"relaxation_and_ground_state": ["Our DFT code, r²SCAN+rVV10 single point, 5 runs (8 atoms): from 6 s (160 k-points, light settings) to 17 s (160 k-points, spin-polarised, light settings) on 4 vCPUs (AMD EPYC), summing to 58 s.", "Our DFT code, r²SCAN+rVV10 relaxation, 2 runs (8 atoms, 7 steps): 16 s (243 k-points) and 26 s (480 k-points) on 16 vCPUs (AMD EPYC).", "Our DFT code, r²SCAN+rVV10 relaxation, 2 runs (8 atoms, 80 k-points): 8 s (5 steps) and 14 s (4 steps) on 4 vCPUs (AMD EPYC).", "Our DFT code, r²SCAN+rVV10 single point with band energies (8 atoms, 243 k-points, bands at 179 k-points): 12 s on 16 vCPUs (AMD EPYC)."]}}